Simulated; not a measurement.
{"fragment": "CH3NH", "formula": "CH4N", "face": "TiSi(210)", "about": "Part of a network of reactions for the thermal atomic layer deposition of TiSi on itself. The slab was cut from the crystal at rev-vdW-DF2's lattice (a = 6.520, b = 3.632, c = 4.994 Å), and is 8.2 Å thick, with its lowest 56% of atoms held and Si outermost. In rev-vdW-DF2 it had the lowest surface energy of 38 endings of 9 low-index faces that aren't polar, each in its smallest cell, at chemical potentials midway between those of the film's equilibria with its two neighbouring solids. In rev-vdW-DF2's tests of this slab with Cl, CO and an adatom, a finer k-mesh than the energies' moved an energy of adsorption by up to 0.005 eV (0.3%), a wider cell (where the site was the same) by 0.006 eV (0.4%), and more held layers by 0.03 eV (1.6%), where the percentages are of those energies' mean size.", "method": "Plane-wave PAW DFT. rev-vdW-DF2 made the structures and vibrations, from starts that learned potentials proposed, and r²SCAN+rVV10, optB88-vdW and RPBE are single points on those structures. optB88-vdW is close kin to rev-vdW-DF2, so their agreement shows little, and RPBE has no dispersion, so it binds large fragments too weakly. A star marks what is adsorbed. Each fragment is alone in its cell on a clean face, where a film that grows is crowded and rough. Energies are electronic, with no zero-point energy unless they say so. The slab is Ti32Si32, with its lowest 36 atoms held, in a cell of 0.97 nm² by 25 Å, with a dipole correction. Its k-mesh is 2×2 shifted for structures and 3×3 shifted for energies, which are extrapolated from a Gaussian smearing of 0.2 eV. Each energy had a search for lower electronic states. rev-vdW-DF2's also tested for a magnet, and the other methods have spin only where it found one. Free molecules and solids were relaxed in rev-vdW-DF2 too, in cells and meshes of their own, and each method has one cutoff for them and the slab. Atoms count as bonded within 1.22 times the sum of their covalent radii plus 0.1 Å, and hollows of different stacking aren't told apart. Wavenumbers are with the slab held still, so by the reduced mass the stretch of a bond to one of its atoms is too low, by up to about half where that atom is much the lighter.", "search": "The learned potential PET-MAD relaxed 40 starts, which were made by docking it at random sites. It then tried 16 changes to the lowest. Another learned potential relaxed 96 more starts. DFT relaxed 5 of the proposed structures.", "known_errors": ["Against 9 binding energies of H, O and small molecules on Ru, Rh and Ir, derived from measurements, the mean absolute error was 0.33 eV (29% of the mean size) in rev-vdW-DF2, 0.49 (43%) in r²SCAN+rVV10, 0.33 (29%) in optB88-vdW and 0.29 (25%) in RPBE. In rev-vdW-DF2, all of them were too strong. RPBE's error is mostly that of NH₃ and two alkanes, which it binds too weakly or not at all. In rev-vdW-DF2, 7 differences between them of over 0.2 eV (0.61 on average) were 25% off, and 100% had the right sign. So rev-vdW-DF2 missed our pass mark (0.2 eV and 25%, with differences under 50% off and 85% right in sign). Trends between faces are barely tested. No measured case had a halogen, a precursor or a large ligand, or was on Mo or a compound.", "A random 75 early fragments were searched again, about three times as hard and from another seed. In rev-vdW-DF2 that found a state over 0.1 eV lower (3% of a mean formation energy) in 6 of them, by at most 0.8 eV. The larger ones among them had had about 50 to 65 starts on PET-MAD, where later ones have 112."], "first_starts_that_became_something_else_on_PET-MAD": {"CH2NH* + H*": 1}, "formation_energy_eV": {"reaction": "CH4(g) + NH3(g) → CH3NH* + 1.5 H2(g)", "rev-vdW-DF2": 0.14, "r²SCAN+rVV10": 0.24, "optB88-vdW": 0.09, "RPBE": 0.9, "range": "0.81 eV, 236% of their mean size (0.15 eV without RPBE)", "signs": "agree"}, "in_rev-vdW-DF2": {"bonded": "N to 1 Si and 1 Ti", "bonds_to_the_slab_Å": {"N5–Si(s)": [1.88], "N5–Ti(s)": [2.17]}, "own_bonds_Å": {"C1–H2": 1.1, "C1–H3": 1.1, "C1–H4": 1.1, "C1–N5": 1.48, "N5–H6": 1.03}, "bader_charge_e": -0.72, "bader_charges_e": {"C1": 0.31, "H2": 0.02, "H3": 0.01, "H4": 0.01, "N5": -1.41, "H6": 0.36}, "work_function_eV": {"clean": 4.59, "with_it": 3.99}, "d_band_centre_of_the_bonded_atoms_when_clean_eV": 0.99, "largest_move_of_a_slab_atom_Å": 0.14, "wavenumbers_cm-1": "99 130 160 269 332 444 773 1007 1034 1099 1310 1399 1424 1446 2917 2983 2995 3339", "poses_and_their_eV_above_it_on_the_structures_mesh": [["N to 1 Si and 1 Ti", 0.0], ["N to 1 Si and 1 Ti", 0.04], ["N to 1 Ti", 0.25], ["N to 2 Ti", 0.35]], "structure_Å": "C1 0.00 0.00 2.44; H2 0.95 0.02 3.00; H3 -0.84 0.13 3.15; H4 -0.09 -0.99 1.97; N5 -0.01 1.05 1.40; H6 0.04 1.97 1.84; Ti(s) 1.31 1.04 -0.32; Si(s) -1.35 0.96 0.08"}, "run_times": ["a search for a fragment's poses with the learned potential PET-MAD (70 atoms): 124 s on 16 vCPUs (AMD EPYC).", "relaxations with a learned potential, and not DFT (70 atoms): 17 s on one shared H100.", "rev-vdW-DF2 relaxation of a slab, 6 runs (64 to 70 atoms): 52 to 328 s each on 16 vCPUs (AMD EPYC, Intel Xeon).", "rev-vdW-DF2 single point on a slab, with a search for lower electronic states, 3 runs (64 to 70 atoms): 60 to 227 s each on 16 vCPUs (AMD EPYC, Intel Xeon).", "r²SCAN+rVV10 single point on a slab, with a search for lower electronic states, 2 runs (64 to 70 atoms): 114 to 346 s each on 16 vCPUs (AMD EPYC, Intel Xeon).", "optB88-vdW single point on a slab, with a search for lower electronic states, 2 runs (64 to 70 atoms): 52 to 72 s each on 16 vCPUs (AMD EPYC, Intel Xeon).", "RPBE single point on a slab, with a search for lower electronic states, 2 runs (64 to 70 atoms): 32 to 98 s each on 16 vCPUs (Intel Xeon).", "rev-vdW-DF2 force constants of an adsorbate by finite differences in the DFT code (70 atoms): 991 s on 16 vCPUs (Intel Xeon)."]}